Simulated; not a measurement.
{"formula": "SrCoZr2N4", "space_group": "Cmcm", "property": "magnetic ordering temperature, exchange couplings and magnons", "method": {"name": "r²SCAN linear response, with a classical Monte Carlo", "program": "The DFT code and UppASD 6.0.2"}, "notes": ["These values belong to the calculated collinear order, which may well not be the real one, and another order would have others.", "The spins are turned slightly, with all the electrons free to relax, and the energy is mapped on E = −Σ J e·e over pairs of unit vectors, so a positive J favours parallel spins.", "The model leaves out anisotropy, which can hold a collinear order against a small gain.", "The Curie–Weiss temperature is much rougher than an ordering temperature, and can have the wrong sign where couplings compete.", "A coupling's neighbours are the number of such pairs that an atom of its first site has, on average.", "With the same couplings, quantum spins S would have mean-field and Curie–Weiss temperatures (S + 1)/S times as large as these classical ones.", "The remaining notes are on the crystal's structure and ground state.", "r²SCAN can choose the wrong magnetic order, or give one to a crystal that really has none."], "caution": "Some of these results are doubtful; see the notes after them.", "structure": {"cell": {"a": 3.299, "b": 11.179, "c": 11.262}, "sites": [["Sr", "4c", 0, 0.1014, 0.25], ["Co", "4c", 0, 0.8356, 0.25], ["Zr", "8f", 0, 0.3657, 0.0507], ["N", "4a", 0, 0, 0], ["N", "4c", 0, 0.4257, 0.25], ["N", "8f", 0, 0.2594, 0.607]], "relaxed_in": "r²SCAN", "starting_structure": "a calculated one from the Alexandria database"}, "values": {"neel_temperature_K": null, "mean_field_temperature_K": null, "curie_weiss_temperature_K": -346, "model_keeps_the_order": false, "magnon_bandwidth_meV": null, "mean_spins_with_what_they_induce_μB": {"Co": 2.57}, "chief_couplings": [{"pair": "Co–Co", "distance_Å": 3.3, "neighbours": 2, "spins": "opposed", "J_meV": -37.9}, {"pair": "Co–Co", "distance_Å": 5.83, "neighbours": 2, "spins": "parallel", "J_meV": -1.1}, {"pair": "Co–Co", "distance_Å": 5.83, "neighbours": 2, "spins": "opposed", "J_meV": -0.6}, {"pair": "Co–Co", "distance_Å": 6.17, "neighbours": 2, "spins": "opposed", "J_meV": -10.8}, {"pair": "Co–Co", "distance_Å": 6.17, "neighbours": 2, "spins": "parallel", "J_meV": -0.2}, {"pair": "Co–Co", "distance_Å": 6.6, "neighbours": 2, "spins": "parallel", "J_meV": 3.8}, {"pair": "Co–Co", "distance_Å": 7.74, "neighbours": 2, "spins": "parallel", "J_meV": 2.3}, {"pair": "Co–Co", "distance_Å": 7.74, "neighbours": 2, "spins": "opposed", "J_meV": -0.4}]}, "ground_state": {"method": "r²SCAN", "program": "dft", "energy_above_hull_meV_per_atom": 0, "magnetic_order": "antiferromagnetic"}, "notes_on_the_results": {"notes": ["In this calculation it is an insulator, with a gap of 0.48 eV. That is judged on a k-mesh, between whose points so narrow a gap may close.", "All of one atom's couplings add up to: Co +112 meV. In such a sum each counts as positive where it favours this order. The model fades them out between 7 and 14 Å, and each sum is of the faded ones, though the chief couplings are given whole. Pairs that the crystal's symmetry relates have different couplings in this order, which no Heisenberg model on a rigid lattice would give. The couplings are therefore averaged for all but the magnons, and then add up to: Co +86.5 meV. In the model, parallel spins lie 88 meV per spin above this order, with the structure held.", "Cooled in UppASD, the model ends in a spiral or canted state, 0.48 meV per spin below this order. That gain is 1.1% of the cooled state's energy. In that state the Co–Co pairs at 6.17 Å that are parallel in this order have a mean cosine of +0.01, and the Co–Co pairs at 6.17 Å that are opposed in this order have a mean cosine of −0.12.", "In a classical Monte Carlo (UppASD) the cooled state orders at 83 K, against 335 K in mean field. Since that state isn't the collinear order that was calculated, neither of its temperatures is given as a value. Couplings from small turns may not hold so far from the calculated order, so they suggest only that turning some spins would lower it. In one direction its order has next to no stiffness, since its layers or chains are hardly coupled or since couplings cancel, and a lone layer or chain of such spins never quite orders. So the Monte Carlo's figure is only an estimate: the temperature at which the order spreads across the finite sample that was simulated, or across one of its layers. Whether and where the real crystal orders would depend on its anisotropy and on quantum fluctuations, which are left out.", "The response is on a k-mesh of 90 points, with a smearing of 0.05 eV.", "The remaining notes are on the crystal's structure and ground state.", "In its magnetic order, a distortion strains the crystal by up to 0.3% and shifts atoms by up to 0.03 Å, which is averaged out in the structure that is given.", "Without a U, the gap in r²SCAN of a compound with moments on an open d shell can be several times too narrow."]}, "run_times": {"this_property": ["r²SCAN single point (32 atoms, 40 k-points, spin-polarised, light settings): 9 s on 16 vCPUs (AMD EPYC).", "r²SCAN single point with exchange couplings (32 atoms, 90 k-points, spin-polarised): 2.5 min on 16 vCPUs (Intel Xeon).", "UppASD, classical Heisenberg Monte Carlo temperature scan with the model's ground state and spin waves (4 spins and 232 couplings per cell, supercells of some thousands of spins): 3.0 min on 2 vCPUs (AMD EPYC).", "Together these used 49 vCPU-minutes."]}}